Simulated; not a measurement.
{"formula": "SiAs", "space_group": "C2/m", "property": "point defect", "of": {"defect": "P on As's site", "site": ["As", "4i", 0.3342, 0, 0.3282]}, "method": {"name": "HSE06 supercell at one k-point, with the atoms held where r²SCAN+rVV10 left them after a search in PBEsol, and corrected for its size", "program": "VASP 6.6.1, with our DFT code for the band gap and the permittivities, and pydefect 0.10.1 for the correction", "known_error": "This sort of defect wasn't checked systematically, but donors' levels deeper than 0.1 eV were 0.3 eV from measured ones on average, and anion vacancies' 0.5 eV."}, "notes": ["Charges from +2 to −2 were calculated, in a supercell of 48 atoms whose images lie 9.8 Å apart. There, at one mean-value k-point, away from Γ, VASP relaxed 15 defect structures with PBEsol, and then, with r²SCAN+rVV10, the best at each charge that the defect held. A relaxation stops, often at its first step in the second functional, once it is predicted to gain under 4 meV more in the first or 8 meV in the second, and that gain is counted. One that runs out of steps may have up to 50 meV left. The size correction (after Kumagai and Oba) uses a static permittivity of 7.7 to 11.7 by axis. Of three sites it is on the one that is lowest at a charge of 0, by 0.01 and 0.05 eV in PBEsol. Its other charges were started only there, and on another site its levels may differ.", "VASP then ran HSE06 on one of the defect's structures and on the perfect cell, with the atoms held. Those are the states that were stable in r²SCAN or might become so, and the hybrid hasn't tested any other charge. The valence-band top is the perfect cell's highest level, moved by r²SCAN's step from its k-point to the true top, and the gap of 1.5 eV is HSE06's by our DFT code.", "An electron that might trap itself beside it wasn't sought. Only the nearest neighbours are listed, so longer bonds may be left out.", "The remaining notes are on the crystal's structure and ground state.", "The gap in r²SCAN+rVV10 is typically 20 to 30% too narrow, by our tests."], "values": {"host_band_gap_eV": 1.52, "stable_charges": [0], "transition_levels": []}, "structure": {"cell": {"a": 16.235, "b": 3.67, "c": 9.63, "beta": 107.04}, "sites": [["Si", "4i", 0.0665, 0, 0.0901], ["Si", "4i", 0.2629, 0, 0.7063], ["Si", "4i", 0.368, 0, 0.5853], ["As", "4i", 0.0383, 0, 0.322], ["As", "4i", 0.3342, 0, 0.3282], ["As", "4i", 0.3496, 0, 0.9524]], "relaxed_in": "r²SCAN+rVV10", "starting_structure": "a calculated one from the Open Quantum Materials Database"}, "ground_state": {"method": "r²SCAN+rVV10", "program": "our DFT code", "energy_above_hull_meV_per_atom": 0, "magnetic_order": "none"}, "notes_on_the_results": {"notes": ["The defect is neutral at every Fermi level, with no level found in the gap. No positive state was found to be stable in the gap. No negative state was found to be stable in the gap.", "Counting from the valence-band top, the study from r²SCAN+rVV10's energies, in the same gap, has no level in the gap.", "At a charge of 0, it has 3 Si at 2.27 Å, where As had 3 Si at 2.38 Å."]}, "run_times": {"this_property": ["Our DFT code, r²SCAN single point, 2 runs (12 atoms): 6 s (36 k-points) and 26 s (144 k-points) on 4 vCPUs (Intel Xeon).", "Our DFT code, r²SCAN single point with band energies, 5 runs (12 atoms): from 7 s (36 k-points, bands at 15 k-points) to 22 s (36 k-points, bands at 90 k-points) on 4 vCPUs, summing to 61 s.", "Our DFT code, HSE06 single point with band energies (12 atoms, 60 k-points, bands at 4 k-points): 1.9 min on 16 vCPUs (AMD EPYC).", "Our DFT code, r²SCAN DFPT Γ-point phonons, permittivity and Born charges with their ground state (12 atoms, 96 k-points, further k-points of its own for the field's response): 77 s on 16 vCPUs (AMD EPYC).", "pydefect, finite-size charge corrections, 12 runs: 2 to 3 s each on 4 vCPUs (AMD EPYC), summing to 26 s.", "Its runs, timed or not, include those on the perfect crystal, and the semilocal search for the defect's structures."]}}